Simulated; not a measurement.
{"formula": "MgCd3Te4", "space_group": "Amm2", "property": "point defect", "of": {"defect": "interstitial Cd"}, "method": {"name": "r²SCAN+rVV10 supercell at one k-point, searched from several starting structures in PBEsol, corrected for its size, and set against HSE06's band edges", "program": "VASP 6.6.1, with our DFT code for the band edges and the permittivity, and pydefect 0.10.1 for the correction", "known_error": "This sort of defect wasn't checked systematically, but donors' levels deeper than 0.1 eV were 0.4 eV from measured ones on average, and anion vacancies' 0.6 eV; formation energies were 0.5 eV off for Schottky and Frenkel pairs, nearly all in halides, and a like calculation of neutral oxygen vacancies was 0.8 eV off."}, "notes": ["Charges from +2 to 0 were calculated, in a supercell of 48 atoms whose images lie 12.2 Å apart. There, at one mean-value k-point, away from Γ, VASP relaxed 17 defect structures with PBEsol, and then, with r²SCAN+rVV10, the best at each charge that the defect held. A relaxation stops, often at its first step in the second functional, once it is predicted to gain under 4 meV more in the first or 8 meV in the second, and that gain is counted. One that runs out of steps may have up to 50 meV left. The size correction (after Kumagai and Oba) uses a static permittivity of 9.5.", "Each charge's spin was chosen in PBEsol, at a k-point that splits degenerate levels, so a higher one may be the true one. Only its likeliest places were calculated, so a lower one may have been missed. Only the nearest neighbours are listed, so longer bonds may be left out.", "The remaining notes are on the crystal's structure and ground state.", "The gap in r²SCAN+rVV10 is typically 20 to 30% too narrow, by our tests.", "With spin–orbit coupling a gap in r²SCAN+rVV10 is usually too narrow, so it needn't be nearer the real one than the gap without."], "values": {"host_band_gap_eV": 1.92, "stable_charges": [2, 0], "further_charges_may_be_stable": true, "transition_levels": [{"charges": "+2/0", "above_valence_band_eV": 1.48, "below_conduction_band_eV": 0.43}], "formation_energy_with_fermi_level_at_valence_band_top_eV": {"+2": -0.97, "+1": 0.64, "0": 1.99}, "formation_energy_with_fermi_level_in_mid_gap_eV": 0.94, "growth_for_these_energies": {"favours_the_defect": "most", "chemical_potentials_from_elements_at_0_K_eV": {"Cd": 0.0}, "in_equilibrium_with": ["elemental Cd"]}, "opposite_growth": {"chemical_potentials_from_elements_at_0_K_eV": {"Cd": -0.94}, "in_equilibrium_with": ["solid CdTe from the Materials Project", "solid MgTe₂ from the Materials Project"], "adds_to_formation_energy_eV": 0.95}}, "structure": {"cell": {"a": 4.596, "b": 9.184, "c": 12.992}, "sites": [["Mg", "2a", 0, 0, 0], ["Cd", "2a", 0, 0, 0.498], ["Cd", "4e", 0.5, 0.2488, 0.249], ["Te", "2b", 0.5, 0, 0.1212], ["Te", "2b", 0.5, 0, 0.6239], ["Te", "4d", 0, 0.247, 0.8752]], "relaxed_in": "r²SCAN+rVV10", "starting_structure": "a calculated one, made by putting other elements into a structure from the Materials Project or the Crystallography Open Database and relaxing it with the learned potential PET-OMat"}, "ground_state": {"method": "r²SCAN+rVV10", "program": "our DFT code", "energy_above_hull_meV_per_atom": 2, "magnetic_order": "none"}, "notes_on_the_results": {"notes": ["Aligned by the mean electrostatic potential, HSE06's valence-band top lies 0.23 eV below r²SCAN+rVV10's, and its conduction-band bottom 0.16 eV above r²SCAN+rVV10's, whose gap is 1.52 eV with the supercell's settings. These values leave out spin–orbit coupling, which narrows the ground state's gap by 0.25 eV. Unless it is said below, a deep level stays put while those edges move, so its depth changes by that edge's shift.", "The level (+2/0) takes more than one electron at once (negative U), and there the charge +1 lies 0.13 eV higher.", "At a charge of +2, it has 4 Te at 2.79 to 2.91 Å and 1 Mg at 3.38 Å, and one Mg atom has moved 3.3 Å away from it. At a charge of 0, it has 2 Mg at 2.85 Å, 2 Cd at 2.94 Å and 6 Te at 3.30 to 3.36 Å.", "These energies put the crystal 2 meV per atom above its competing phases of other formulas, which is within the functional's error, so it is taken as level with them, which narrows the chemical potentials' range or fixes them.", "At a charge of 0 the defect can capture a hole from the valence-band top, which frees 1.35 eV. Its luminescence isn't settled, since the runs of the two charges have the added atom or a neighbour in quite different places, which may be other forms, or only other sites of the same kind, so these numbers are only for information. The atoms then move, and give 0.19 eV to phonons, so the emission peaks at 1.16 eV. Of that relaxation, 0.06 eV is the correction for the cell's size, mostly for the ions' polarisation beyond it. The motion and its forces are only those within the cell. By the forces that set off that motion, the phonons' mean energy is 20 meV, and so the Huang–Rhys factor is 9.6. That makes the band 0.15 eV wide at half its height in the cold, and 0.24 eV at 300 K. The two states' parabolas cross 1.7 eV up, which is the classical barrier to capture without light. Any error in HSE06's gap passes into these energies. This capture is at the level (+1/0), 1.35 eV above the valence-band top and 0.56 eV below the conduction-band bottom. That isn't among the levels above, since the state at a charge of +1 misses being stable by 0.13 eV where it comes nearest. In that state, with one unpaired electron and 34% of the atoms' spin on one Cd, it has 4 Te at 2.94 Å, 5 Cd at 3.26 to 3.34 Å and 1 Mg at 3.28 Å. The atoms' path between the two charges isn't known, so the phonons' energy, the Huang–Rhys factor and the barrier can't be trusted. In our tests in GaN, this method's emission peaks were 0.15 to 0.9 eV too low.", "No run was made at a negative charge, since the search stops where PBEsol shows no level of the defect's own for more electrons, so such a state isn't ruled out. At charges of +2 and 0, seven of the structures began with this Cd exchanged with a nearby Mg, or in a further void, between cations. Low-lying results were relaxed at neighbouring charges too. The promising ones were relaxed with r²SCAN+rVV10 too, and were to count only where they lay over 0.05 eV below the best other structure. In VASP's runs with r²SCAN+rVV10, those led to a lower structure than the rest of the search did, by 0.23 eV at +2 and 0.25 eV at 0. At +2 this Cd has taken the place of one Mg, and lies 0.12 Å from that site. So the defect is there really Cd on Mg's site, with an interstitial Mg 3.38 Å away. At +2 that Mg has 4 Te at 2.81 Å and 6 Cd at 3.38 to 3.41 Å. At 0 this Cd still lies between the sites, and has taken no other element's. No barrier between the forms was calculated, so a higher one may persist, with other levels. Not every stable charge has that form, and a level between two forms holds only in equilibrium, since the atoms have to change places. At +1 two structures with this Cd as an ordinary interstitial are about equally low, so which of them the defect takes is uncertain. The distortions that might trap a carrier at +2 were sought only on the Cd and the atoms nearest it, which needn't include the displaced Mg. Once this Cd has the site of one Mg, and that atom lies about 5.0 Å away or more, the two are taken as separate defects, and aren't counted here. Those may together cost less.", "With the Fermi level less than 0.49 eV above the valence-band top its energy is below zero, so it would form until it had pushed the Fermi level back."]}, "run_times": {"this_property": ["Our DFT code, r²SCAN single point, 2 runs (8 atoms): 6 s (32 k-points) and 13 s (128 k-points) on 4 vCPUs (AMD EPYC).", "Our DFT code, r²SCAN single point with band energies, 3 runs (8 atoms): from 6 s (32 k-points, bands at 10 k-points) to 23 s (32 k-points, bands at 63 k-points) on 4 vCPUs, summing to 42 s.", "Our DFT code, HSE06 single point with band energies (8 atoms, 45 k-points, bands at 1 k-point): 48 s on 16 vCPUs (AMD EPYC).", "Our DFT code, r²SCAN DFPT Γ-point phonons, permittivity and Born charges with their ground state (8 atoms, 54 k-points, 250-point k-mesh for the density and further k-points of its own for the field's response): 3.9 min on 4 vCPUs (AMD EPYC 9R45).", "pydefect, finite-size charge corrections, 17 runs: 2 to 4 s each on 4 vCPUs, summing to 44 s.", "Its runs, timed or not, include those on the perfect crystal, and any on an element, but not those behind its hull of competing phases."]}}